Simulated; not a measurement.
{"formula": "Rb2Pa(BO3)2", "space_group": "R-3m", "property": "Bader charges", "method": {"name": "r²SCAN, with Bader's analysis of the density", "program": "our DFT code", "known_error": "In our tests on over 100 crystals, our DFT code's and VASP's mean charges of an element differed by 0.01 e in the median, and by about 0.3 e at most, in perchlorates, where our DFT code's match a calculation with all the electrons."}, "notes": ["A Bader charge is not an oxidation state: in a salt it's usually smaller, and in an alloy it also counts how the atoms share the space.", "Our own script averages the atoms' charges, and gives any maximum of the density on a bond between two like atoms of a non-metal or metalloid to those atoms.", "The values leave out spin–orbit coupling.", "The remaining notes are on the crystal's structure and ground state.", "Few compounds of Pa have been made, so a missing competing phase is likelier than usual.", "A partly filled 5f shell has several states in r²SCAN, and a calculation can end in one that is up to 0.1 eV per atom above the lowest, with another gap and another ranking of the magnetic orders.", "r²SCAN puts the filled 5f levels of protactinium too high and the empty ones too low, so the real gap may be much wider than r²SCAN's, as it was by 1.5 to 2 eV in our tests of three dioxides.", "With spin–orbit coupling a gap in r²SCAN is usually too narrow, so it needn't be nearer the real one than the gap without.", "r²SCAN can choose the wrong magnetic order, or give one to a crystal that really has none."], "caution": "The crystal's structure or ground state is in some doubt; see the notes after the results.", "values": {"mean_charges_e": {"Rb": 0.86, "Pa": 2.73, "B": 2.41, "O": -1.54}, "mean_basin_volumes_Å3": {"Rb": 23.8, "Pa": 17.7, "B": 1.7, "O": 16.6}}, "structure": {"cell": {"a": 5.553, "c": 18.915}, "sites": [["Rb", "6c", 0, 0, 0.2086], ["Pa", "3a", 0, 0, 0], ["B", "6c", 0, 0, 0.4047], ["O", "18h", 0.1436, 0.8564, 0.5951]], "relaxed_in": "r²SCAN", "starting_structure": "a calculated one from the Alexandria database"}, "ground_state": {"method": "r²SCAN", "program": "our DFT code", "energy_above_hull_meV_per_atom": 15, "magnetic_order": "antiferromagnetic", "kind_of_order_is_decided_in_this_method": false}, "notes_on_the_results": {"notes": ["The remaining notes are on the crystal's structure and ground state.", "The ground state's moments on protactinium are the spins alone, without the orbital moments that spin–orbit coupling brings. The real moments on protactinium, and their order, may be quite different, or they may vanish.", "The magnetic order is undecided, since the lowest states are too close to rank with confidence.", "The gap depends on the order: in r²SCAN and on the same k-points, another state, with a net moment of 1.0 μB per formula unit, has a gap that is 0.17 eV narrower."]}, "run_times": {"this_property": ["Our DFT code, r²SCAN single point with Bader charges (22 atoms, 144 k-points, spin-polarised): 42 s on 16 vCPUs (Intel Xeon)."]}}